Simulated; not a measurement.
{"formula": "SrCu2F8", "space_group": "I422", "property": "relaxed structure and formation energy", "method": {"name": "r²SCAN", "program": "dft", "known_error": "On oxides and halides in our tests, it missed measured formation enthalpies by 0.07 eV per atom and volumes by 1% on average. Its competing phases and elements may have used one too. Put on one zero, their energies agreed within 0.13 meV per atom in nine of ten, but about one magnetic run in fifty ended in another state."}, "notes": ["The hull is built from a list of measured and predicted phases of these elements, in the same method. Most of those were relaxed by a learned potential and then loosely by DFT, which in a few left the potential's cell as it was.", "In our tests the cohesive energies of 22 transition metals missed by 0.4 eV per atom on average, and a compound carries its elements' errors in proportion.", "The formation energy is relative to fcc Sr (ferromagnetic in r²SCAN, unlike the real metal; the moments lower that metal by about 8 meV per Sr atom), fcc Cu and F₂ molecules.", "In our tests on oxides and fluorides of Cu or Ag that is beyond divalent, the gap in r²SCAN was typically 45 to 65% narrower than HSE06's, which may itself be too wide."], "caution": "Some of these results are doubtful; see the notes after them.", "structure": {"cell": {"a": 5.426, "c": 10.891}, "sites": [["Sr", "2a", 0, 0, 0], ["Cu", "4d", 0, 0.5, 0.25], ["F", "16k", 0.1596, 0.3334, 0.8626]], "relaxed_in": "r²SCAN", "before_relaxation": {"source": "a calculated one, made by putting other elements into a structure from the Materials Project or the Crystallography Open Database and relaxing it with the learned potential PET-OMat", "space_group": "I422", "cell": {"a": 5.596, "c": 10.919}, "sites": [["Sr", "2a", 0, 0, 0], ["Cu", "4d", 0, 0.5, 0.25], ["F", "16k", 0.1545, 0.3332, 0.8644]]}}, "values": {"formation_energy_eV_per_atom": -2.305, "energy_above_hull_meV_per_atom": 61, "cohesive_energy_eV_per_atom": 3.81, "band_gap_eV": 1.87, "gap_is_direct": false, "least_direct_gap_eV": 2.01, "density_g_per_cm3": 3.8, "volume_Å3_per_atom": 14.57, "magnetic_order": "none", "dimensions_of_bonding": 3, "is_polar": false, "nearest_neighbours_Å": {"Cu–F": 1.75, "Sr–F": 2.5}, "neighbours": {"Sr": "8 F at 2.50 Å [SrF₈ square antiprism]", "Cu": "4 F at 1.75 Å [CuF₄ square]", "F": "1 Cu at 1.75 Å and 1 Sr at 2.50 Å"}, "shortest_distances_of_other_pairs_Å": {"Cu–Cu": 3.84, "Sr–Cu": 3.84}, "lowest_mixture_of_other_formulas": [{"formula": "CuF3", "space_group": "R-3c", "share_of_atoms": 0.727, "formation_energy_eV_per_atom": -1.662, "structure_is_from": "our own calculations"}, {"formula": "SrF2", "space_group": "Fm-3m", "share_of_atoms": 0.273, "formation_energy_eV_per_atom": -4.24, "structure_is_from": "the Materials Project"}], "energy_above_that_mixture_meV_per_atom": 61}, "notes_on_the_results": {"notes": ["A learned potential took the relaxation's first steps, and DFT finished it. Its relaxation looked for no distortion of lower symmetry, except any that an order of spins or orbitals brings. A separate calculation of its harmonic phonons, in the same method, gave an imaginary mode. That may mean that the crystal would distort at 0 K. These values are for the structure as given.", "Through its 8 F, Sr shares corners with 8 Cu. Through its 4 F, Cu shares corners with 4 Sr.", "Another structure of this formula, one from Alexandria in space group C2, lies 7 meV per atom below the crystal. That structure has a formation energy of −2.311 eV per atom and 14.1 Å³ per atom, and is listed with 11 atoms in its primitive cell. On its own mesh of k-points, that structure's gap is 1.5 eV in r²SCAN.", "The relaxed crystal is itself among the listed phases, one built by analogy with a form of CaCu₂F₈.", "No moments survive from a start with parallel spins.", "The band gap is indirect, from the zone-boundary point k = (0, 0, 1) to the zone-boundary point k = (0.5, 0.5, 0). The least direct gap lies at a point near k = (0, 0, 0.24). Here k is in the reciprocal axes of the conventional cell."]}, "run_times": {"relaxation_and_ground_state": ["The learned potential PET-MAD, first guess at the structure, which DFT may not use (11 atoms): 11 s on 4 vCPUs (Intel Xeon).", "r²SCAN single point, 2 runs (11 atoms): 11 s (245 k-points) and 12 s (75 k-points, spin-polarised) on 4 vCPUs (AMD EPYC).", "r²SCAN relaxation (11 atoms, 75 k-points, 6 steps): 12 s on 4 vCPUs (AMD EPYC).", "r²SCAN single point with band energies, 3 runs (11 atoms, 75 k-points): from 6 s (bands at 5 k-points) to 14 s (bands at 63 k-points) on 4 vCPUs (AMD EPYC), summing to 30 s.", "Together these used 5.1 vCPU-minutes."]}}